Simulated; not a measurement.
{"material": "amorphous Nb₂Si₂O₉ on GaN", "family": "amorphous insulators on GaN and silicon carbide", "design": {"channel": "GaN", "host": "Nb", "guest": "Si", "share": 0.5, "nitrogen": 0}, "what": "one periodic stack of amorphous Nb₂Si₂O₉ and GaN(0001), with two interfaces", "formula": "Ga120Nb18H18N120O90Si18", "method": "Quenched from the melt with the learned potential PET-MAD, and partly relaxed in r²SCAN with the channel's inner planes held. The barriers use this stack's line-up, HSE06 edges for the channel, and dielectric-dependent PBE0 edges for the vibrating glass. The channel is two mirrored halves, whose backs are capped with hydrogen and face each other across a gap.", "check_against_measurements": {"summary": "Barriers for holes were compared with 18 photoemission values from three groups, mostly of simple oxides on GaN. A change of insulator within one group's values was 0.63 eV off, against 1.03 eV for predicting no change, but among the metal oxides alone it was hardly better than predicting no change. Barriers for electrons failed the same check (1.6 eV off, no better than no change), and oxynitrides, the interface's own dipole and the other properties are unchecked.", "properties": {"barrier for holes": {"bar": "missed, with an error in a change of 0.63 eV, where 0.5 was allowed and predicting no change gives 1.03", "least_change_taken_as_resolved": "0.65 eV"}}, "failed": {"barrier for electrons": "an error in a change of 1.63 eV, against a bar of 0.50 and 1.60 for predicting no change"}}, "known_limit": "Against 12 measured cases on GaN and SiC, ten of this method's conduction edges were within about 0.8 eV, as often high as low. MgO's was about 3 eV too low, and that of an oxide of Al and Ti 1.5 eV too high. So a change in the barrier for electrons between insulators was no better than predicting none.", "caveats": ["By our own rule, a cell is partly crystallised if its cations' strongest Bragg peak is over half a perfect crystal's. Glassy ones have 0.15 to 0.4 of it, and some lie between.", "The hybrid's gaps of these glasses can miss those of real films by about 2 eV either way. Silica's is 9.9 eV against a measured 8.9 (Afanas'ev and Stesmans, 2000), and MgO's barriers on GaN are 2.3 eV for holes and 0.1 for electrons, against a measured 1.2 and 2.8 (Supardan and colleagues, 2019)."], "against_photoemission": "This very pair wasn't compared. In the check's SiO₂ on GaN, the barrier for holes is within 0.1 eV of the median of 2 series of measurements (whose values span 1.2 eV). This design may miss by another amount.", "quench_ps": 13.8, "partly_crystallised": false, "strongest_bragg_peak_of_the_cations": 0.229, "barriers_ev": {"electrons": 0.024, "holes": 3.517}, "r2scan_gap_at_one_k_point_ev": 0.097, "largest_force_left_ev_angstrom": 0.109, "structure_from_learned_potential": {"lattice_angstrom": [[9.567, 5.524, 0.0], [-9.567, 5.524, 0.0], [0.0, 0.0, 49.509]], "sites_fractional": [["Ga", 0.0009, 0.507, 0.5653], ["Ga", 0.1671, 0.8347, 0.5664], ["Ga", 0.001, 0.0024, 0.5675], ["Ga", 0.1626, 0.3325, 0.5658], ["Ga", 0.332, 0.6664, 0.5672], ["Ga", 0.33, 0.1665, 0.5643], ["Ga", 0.496, 0.5022, 0.5683], ["Ga", 0.6694, 0.8383, 0.566], ["Ga", 0.5064, 0.0059, 0.566], ["Ga", 0.6653, 0.3399, 0.5666], ["Ga", 0.8334, 0.6703, 0.5665], ["Ga", 0.8363, 0.1724, 0.5633], ["N", 0.1702, 0.6713, 0.5533], ["N", 0.3368, 0.0002, 0.5537], ["N", 0.1622, 0.167, 0.5529], ["N", 0.3294, 0.4988, 0.5537], ["N", 0.5006, 0.8348, 0.5544], ["N", 0.4961, 0.336, 0.554], ["N", 0.6642, 0.667, 0.5541], ["N", 0.8368, 0.0041, 0.5528], ["N", 0.6686, 0.1752, 0.5528], ["N", 0.8321, 0.5045, 0.5533], ["N", 0.0013, 0.8368, 0.5535], ["N", 0.0023, 0.3416, 0.5529], ["Ga", 0.1677, 0.6675, 0.5142], ["Ga", 0.3337, 0.9993, 0.5142], ["Ga", 0.1651, 0.1662, 0.5139], ["Ga", 0.3331, 0.4997, 0.5145], ["Ga", 0.4999, 0.8331, 0.5146], ["Ga", 0.4997, 0.3344, 0.5145], ["Ga", 0.6661, 0.6661, 0.5147], ["Ga", 0.8343, 0.9999, 0.5139], ["Ga", 0.6665, 0.1681, 0.5138], ["Ga", 0.833, 0.5007, 0.5142], ["Ga", 0.0001, 0.8339, 0.5144], ["Ga", 0.0011, 0.3351, 0.5138], ["N", 0.0, 0.5, 0.5013], ["N", 0.1667, 0.8333, 0.5013], ["N", 0.0, 0.0, 0.5013], ["N", 0.1667, 0.3333, 0.5013], ["N", 0.3333, 0.6667, 0.5013], ["N", 0.3333, 0.1667, 0.5013], ["N", 0.5, 0.5, 0.5013], ["N", 0.6667, 0.8333, 0.5013], ["N", 0.5, 0.0, 0.5013], ["N", 0.6667, 0.3333, 0.5013], ["N", 0.8333, 0.6667, 0.5013], ["N", 0.8333, 0.1667, 0.5013], ["Ga", 0.0, 0.5, 0.4618], ["Ga", 0.1667, 0.8333, 0.4618], ["Ga", 0.0, 0.0, 0.4618], ["Ga", 0.1667, 0.3333, 0.4618], ["Ga", 0.3333, 0.6667, 0.4618], ["Ga", 0.3333, 0.1667, 0.4618], ["Ga", 0.5, 0.5, 0.4618], ["Ga", 0.6667, 0.8333, 0.4618], ["Ga", 0.5, 0.0, 0.4618], ["Ga", 0.6667, 0.3333, 0.4618], ["Ga", 0.8333, 0.6667, 0.4618], ["Ga", 0.8333, 0.1667, 0.4618], ["N", 0.1667, 0.6667, 0.4489], ["N", 0.3333, 1.0, 0.4489], ["N", 0.1667, 0.1667, 0.4489], ["N", 0.3333, 0.5, 0.4489], ["N", 0.5, 0.8333, 0.4489], ["N", 0.5, 0.3333, 0.4489], ["N", 0.6667, 0.6667, 0.4489], ["N", 0.8333, 1.0, 0.4489], ["N", 0.6667, 0.1667, 0.4489], ["N", 0.8333, 0.5, 0.4489], ["N", 0.0, 0.8333, 0.4489], ["N", 1.0, 0.3333, 0.4489], ["Ga", 0.1667, 0.6667, 0.4093], ["Ga", 0.3333, 1.0, 0.4093], ["Ga", 0.1667, 0.1667, 0.4093], ["Ga", 0.3333, 0.5, 0.4093], ["Ga", 0.5, 0.8333, 0.4093], ["Ga", 0.5, 0.3333, 0.4093], ["Ga", 0.6667, 0.6667, 0.4093], ["Ga", 0.8333, 1.0, 0.4093], ["Ga", 0.6667, 0.1667, 0.4093], ["Ga", 0.8333, 0.5, 0.4093], ["Ga", 0.0, 0.8333, 0.4093], ["Ga", 1.0, 0.3333, 0.4093], ["N", 0.0, 0.5, 0.3964], ["N", 0.1667, 0.8333, 0.3964], ["N", 0.0, 0.0, 0.3964], ["N", 0.1667, 0.3333, 0.3964], ["N", 0.3333, 0.6667, 0.3964], ["N", 0.3333, 0.1667, 0.3964], ["N", 0.5, 0.5, 0.3964], ["N", 0.6667, 0.8333, 0.3964], ["N", 0.5, 0.0, 0.3964], ["N", 0.6667, 0.3333, 0.3964], ["N", 0.8333, 0.6667, 0.3964], ["N", 0.8333, 0.1667, 0.3964], ["Ga", 0.0, 0.5, 0.3569], ["Ga", 0.1667, 0.8333, 0.3569], ["Ga", 0.0, 0.0, 0.3569], ["Ga", 0.1667, 0.3333, 0.3569], ["Ga", 0.3333, 0.6667, 0.3569], ["Ga", 0.3333, 0.1667, 0.3569], ["Ga", 0.5, 0.5, 0.3569], ["Ga", 0.6667, 0.8333, 0.3569], ["Ga", 0.5, 0.0, 0.3569], ["Ga", 0.6667, 0.3333, 0.3569], ["Ga", 0.8333, 0.6667, 0.3569], ["Ga", 0.8333, 0.1667, 0.3569], ["N", 0.1667, 0.6667, 0.344], ["N", 0.3333, 1.0, 0.344], ["N", 0.1667, 0.1667, 0.344], ["N", 0.3333, 0.5, 0.344], ["N", 0.5, 0.8333, 0.344], ["N", 0.5, 0.3333, 0.344], ["N", 0.6667, 0.6667, 0.344], ["N", 0.8333, 1.0, 0.344], ["N", 0.6667, 0.1667, 0.344], ["N", 0.8333, 0.5, 0.344], ["N", 0.0, 0.8333, 0.344], ["N", 1.0, 0.3333, 0.344], ["H", 0.3333, 1.0, 0.3234], ["H", 0.1667, 0.1667, 0.3234], ["H", 0.3333, 0.5, 0.3234], ["H", 0.5, 0.8333, 0.3234], ["H", 0.6667, 0.6667, 0.3234], ["H", 0.6667, 0.1667, 0.3234], ["H", 0.8333, 0.5, 0.3234], ["H", 0.0, 0.8333, 0.3234], ["H", 1.0, 0.3333, 0.3234], ["Ga", 0.9992, 0.5002, 0.9985], ["Ga", 0.1645, 0.8368, 0.002], ["Ga", 0.9995, 0.0062, 0.0008], ["Ga", 0.1654, 0.3355, 0.0002], ["Ga", 0.3329, 0.6704, 0.9977], ["Ga", 0.3336, 0.1708, 0.0006], ["Ga", 0.4969, 0.5018, 0.0011], ["Ga", 0.6665, 0.8344, 0.9983], ["Ga", 0.4973, 0.0004, 0.0], ["Ga", 0.6668, 0.3412, 0.9972], ["Ga", 0.84, 0.6732, 0.9987], ["Ga", 0.8348, 0.1715, 0.9995], ["N", 0.1649, 0.669, 0.0121], ["N", 0.3316, 0.0021, 0.0143], ["N", 0.1678, 0.171, 0.0134], ["N", 0.3316, 0.5043, 0.0129], ["N", 0.5002, 0.8346, 0.0124], ["N", 0.5008, 0.3364, 0.0131], ["N", 0.6692, 0.6678, 0.012], ["N", 0.8298, 0.0016, 0.0128], ["N", 0.6646, 0.1721, 0.0113], ["N", 0.8341, 0.5034, 0.0119], ["N", 0.0003, 0.8386, 0.0144], ["N", 0.0007, 0.3372, 0.0141], ["Ga", 0.1664, 0.6663, 0.0517], ["Ga", 0.3332, 0.0003, 0.0527], ["Ga", 0.167, 0.1673, 0.0524], ["Ga", 0.3326, 0.5007, 0.052], ["Ga", 0.5, 0.833, 0.0516], ["Ga", 0.5008, 0.3335, 0.0521], ["Ga", 0.6678, 0.6673, 0.0516], ["Ga", 0.8324, 0.0, 0.0519], ["Ga", 0.6665, 0.168, 0.0513], ["Ga", 0.8336, 0.5003, 0.0514], ["Ga", 0.9998, 0.8337, 0.0528], ["Ga", 0.0002, 0.334, 0.0524], ["N", 0.0, 0.5, 0.0654], ["N", 0.1667, 0.8333, 0.0654], ["N", 0.0, 0.0, 0.0654], ["N", 0.1667, 0.3333, 0.0654], ["N", 0.3333, 0.6667, 0.0654], ["N", 0.3333, 0.1667, 0.0654], ["N", 0.5, 0.5, 0.0654], ["N", 0.6667, 0.8333, 0.0654], ["N", 0.5, 0.0, 0.0654], ["N", 0.6667, 0.3333, 0.0654], ["N", 0.8333, 0.6667, 0.0654], ["N", 0.8333, 0.1667, 0.0654], ["Ga", 0.0, 0.5, 0.1049], ["Ga", 0.1667, 0.8333, 0.1049], ["Ga", 0.0, 0.0, 0.1049], ["Ga", 0.1667, 0.3333, 0.1049], ["Ga", 0.3333, 0.6667, 0.1049], ["Ga", 0.3333, 0.1667, 0.1049], ["Ga", 0.5, 0.5, 0.1049], ["Ga", 0.6667, 0.8333, 0.1049], ["Ga", 0.5, 0.0, 0.1049], ["Ga", 0.6667, 0.3333, 0.1049], ["Ga", 0.8333, 0.6667, 0.1049], ["Ga", 0.8333, 0.1667, 0.1049], ["N", 0.1667, 0.6667, 0.1178], ["N", 0.3333, 1.0, 0.1178], ["N", 0.1667, 0.1667, 0.1178], ["N", 0.3333, 0.5, 0.1178], ["N", 0.5, 0.8333, 0.1178], ["N", 0.5, 0.3333, 0.1178], ["N", 0.6667, 0.6667, 0.1178], ["N", 0.8333, 1.0, 0.1178], ["N", 0.6667, 0.1667, 0.1178], ["N", 0.8333, 0.5, 0.1178], ["N", 0.0, 0.8333, 0.1178], ["N", 1.0, 0.3333, 0.1178], ["Ga", 0.1667, 0.6667, 0.1574], ["Ga", 0.3333, 1.0, 0.1574], ["Ga", 0.1667, 0.1667, 0.1574], ["Ga", 0.3333, 0.5, 0.1574], ["Ga", 0.5, 0.8333, 0.1574], ["Ga", 0.5, 0.3333, 0.1574], ["Ga", 0.6667, 0.6667, 0.1574], ["Ga", 0.8333, 1.0, 0.1574], ["Ga", 0.6667, 0.1667, 0.1574], ["Ga", 0.8333, 0.5, 0.1574], ["Ga", 0.0, 0.8333, 0.1574], ["Ga", 1.0, 0.3333, 0.1574], ["N", 0.0, 0.5, 0.1703], ["N", 0.1667, 0.8333, 0.1703], ["N", 0.0, 0.0, 0.1703], ["N", 0.1667, 0.3333, 0.1703], ["N", 0.3333, 0.6667, 0.1703], ["N", 0.3333, 0.1667, 0.1703], ["N", 0.5, 0.5, 0.1703], ["N", 0.6667, 0.8333, 0.1703], ["N", 0.5, 0.0, 0.1703], ["N", 0.6667, 0.3333, 0.1703], ["N", 0.8333, 0.6667, 0.1703], ["N", 0.8333, 0.1667, 0.1703], ["Ga", 0.0, 0.5, 0.2098], ["Ga", 0.1667, 0.8333, 0.2098], ["Ga", 0.0, 0.0, 0.2098], ["Ga", 0.1667, 0.3333, 0.2098], ["Ga", 0.3333, 0.6667, 0.2098], ["Ga", 0.3333, 0.1667, 0.2098], ["Ga", 0.5, 0.5, 0.2098], ["Ga", 0.6667, 0.8333, 0.2098], ["Ga", 0.5, 0.0, 0.2098], ["Ga", 0.6667, 0.3333, 0.2098], ["Ga", 0.8333, 0.6667, 0.2098], ["Ga", 0.8333, 0.1667, 0.2098], ["N", 0.1667, 0.6667, 0.2228], ["N", 0.3333, 1.0, 0.2228], ["N", 0.1667, 0.1667, 0.2228], ["N", 0.3333, 0.5, 0.2228], ["N", 0.5, 0.8333, 0.2228], ["N", 0.5, 0.3333, 0.2228], ["N", 0.6667, 0.6667, 0.2228], ["N", 0.8333, 1.0, 0.2228], ["N", 0.6667, 0.1667, 0.2228], ["N", 0.8333, 0.5, 0.2228], ["N", 0.0, 0.8333, 0.2228], ["N", 1.0, 0.3333, 0.2228], ["H", 0.3333, 1.0, 0.2434], ["H", 0.1667, 0.1667, 0.2434], ["H", 0.3333, 0.5, 0.2434], ["H", 0.5, 0.8333, 0.2434], ["H", 0.6667, 0.6667, 0.2434], ["H", 0.6667, 0.1667, 0.2434], ["H", 0.8333, 0.5, 0.2434], ["H", 0.0, 0.8333, 0.2434], ["H", 1.0, 0.3333, 0.2434], ["Nb", 0.5787, 0.4645, 0.9389], ["Nb", 0.3309, 0.2362, 0.7801], ["O", 0.5259, 0.8035, 0.7004], ["O", 0.842, 0.7038, 0.6038], ["O", 0.2035, 0.1141, 0.8913], ["O", 0.3248, 0.6482, 0.604], ["O", 0.1639, 0.145, 0.6478], ["O", 0.5822, 0.7103, 0.7821], ["O", 0.7052, 0.9111, 0.9135], ["O", 0.5946, 0.1971, 0.7352], ["Si", 0.3307, 0.0111, 0.954], ["Si", 0.6317, 0.7655, 0.9314], ["O", 0.7005, 0.489, 0.8116], ["Si", 0.2996, 0.8791, 0.8995], ["O", 0.7931, 0.1723, 0.7143], ["O", 0.0909, 0.5834, 0.6552], ["Si", 0.8156, 0.061, 0.8995], ["O", 0.4699, 0.6536, 0.9231], ["O", 0.8271, 0.5325, 0.6429], ["O", 0.8985, 0.213, 0.9135], ["O", 0.4717, 0.5172, 0.6045], ["Nb", 0.6566, 0.5824, 0.7826], ["O", 0.1655, 0.7939, 0.8375], ["O", 0.9357, 0.035, 0.887], ["O", 0.6481, 0.1793, 0.7873], ["O", 0.9863, 0.9722, 0.6064], ["O", 0.8432, 0.38, 0.752], ["Si", 0.9809, 0.8087, 0.7636], ["O", 0.567, 0.3879, 0.6532], ["O", 0.0145, 0.8862, 0.9191], ["O", 0.9939, 0.4774, 0.9618], ["Nb", 0.4752, 0.7999, 0.7756], ["O", 0.1215, 0.2868, 0.6028], ["O", 0.9998, 0.5451, 0.6013], ["O", 0.6858, 0.5267, 0.7507], ["O", 0.6043, 0.2269, 0.8824], ["O", 0.3638, 0.0183, 0.639], ["Nb", 0.402, 0.1862, 0.884], ["O", 0.4433, 0.3053, 0.7001], ["O", 0.0224, 0.8876, 0.8657], ["O", 0.7353, 0.0802, 0.8728], ["Si", 0.6863, 0.3907, 0.6334], ["O", 0.27, 0.4509, 0.6422], ["O", 0.2741, 0.1167, 0.5992], ["O", 0.4672, 0.4772, 0.9642], ["O", 0.1389, 0.7589, 0.8905], ["Si", 0.017, 0.1119, 0.7531], ["O", 0.3463, 0.1561, 0.9639], ["O", 0.8491, 0.7347, 0.7842], ["Nb", 0.8475, 0.4861, 0.8298], ["O", 0.8905, 0.1375, 0.7632], ["O", 0.3307, 0.832, 0.6734], ["O", 0.4488, 0.98, 0.9644], ["Si", 0.5726, 0.4337, 0.6844], ["O", 0.5943, 0.5928, 0.6857], ["O", 0.1795, 0.4986, 0.9217], ["O", 0.6105, 0.9647, 0.7578], ["O", 0.6904, 0.6534, 0.9258], ["Si", 0.5097, 0.0876, 0.8065], ["Nb", 0.1819, 0.7386, 0.8039], ["Nb", 0.8434, 0.5089, 0.7278], ["O", 0.4783, 0.3396, 0.9111], ["O", 0.8973, 0.7121, 0.9631], ["Nb", 0.7133, 0.105, 0.6258], ["O", 0.9988, 0.9918, 0.9644], ["O", 0.7831, 0.8112, 0.6471], ["O", 0.7922, 0.9426, 0.6907], ["Nb", 0.1067, 0.2701, 0.6391], ["O", 0.4176, 0.9249, 0.7956], ["O", 0.3981, 0.143, 0.8019], ["Si", 0.0465, 0.9869, 0.8928], ["O", 0.0361, 0.1521, 0.7209], ["O", 0.006, 0.5638, 0.8063], ["O", 0.2296, 0.5904, 0.6998], ["O", 0.7134, 0.4547, 0.6999], ["O", 0.3395, 0.1747, 0.7471], ["O", 0.1471, 0.8279, 0.6037], ["Si", 0.0084, 0.8639, 0.9518], ["Nb", 0.9017, 0.1316, 0.6931], ["O", 0.8607, 0.1983, 0.964], ["Si", 0.8317, 0.8375, 0.6155], ["Nb", 0.4393, 0.1387, 0.716], ["Si", 0.0853, 0.5021, 0.6828], ["O", 0.7101, 0.2582, 0.6409], ["O", 0.4104, 0.2617, 0.8528], ["Nb", 0.0088, 0.6553, 0.6302], ["O", 0.313, 0.6713, 0.9619], ["O", 0.1241, 0.828, 0.7777], ["Nb", 0.3545, 0.7781, 0.7085], ["O", 0.303, 0.6717, 0.7991], ["O", 0.6519, 0.8113, 0.9623], ["O", 0.5004, 0.1037, 0.6829], ["O", 0.1447, 0.2025, 0.7745], ["O", 0.4969, 0.6877, 0.6453], ["O", 0.3616, 0.9857, 0.8741], ["O", 0.3618, 0.7201, 0.7472], ["Si", 0.6711, 0.1706, 0.8615], ["O", 0.4545, 0.4235, 0.7828], ["O", 0.6666, 0.3953, 0.961], ["O", 0.5672, 0.0381, 0.6017], ["Si", 0.3895, 0.5742, 0.6225], ["Si", 0.4482, 0.9788, 0.6607], ["O", 0.1444, 0.3196, 0.9635], ["Nb", 0.6333, 0.7672, 0.6714], ["Si", 0.3192, 0.6417, 0.9304], ["O", 0.993, 0.9541, 0.7542], ["Si", 0.0633, 0.7701, 0.8645], ["O", 0.7974, 0.3155, 0.8441], ["O", 0.9514, 0.7023, 0.7382], ["O", 0.0543, 0.8317, 0.6477], ["O", 0.8975, 0.138, 0.651], ["O", 0.0526, 0.343, 0.6772], ["O", 0.5851, 0.9634, 0.6534], ["Nb", 0.1897, 0.9964, 0.6275], ["O", 0.3508, 0.7815, 0.9123], ["O", 0.922, 0.6201, 0.8561], ["O", 0.6517, 0.3778, 0.6021], ["O", 0.5695, 0.0896, 0.8355], ["Nb", 0.0143, 0.3402, 0.9435], ["O", 0.7131, 0.8665, 0.6024], ["O", 0.3366, 0.9376, 0.7219], ["O", 0.8499, 0.1844, 0.6001], ["Nb", 0.739, 0.1692, 0.7551], ["O", 0.1665, 0.8805, 0.9629], ["O", 0.3208, 0.9995, 0.9215], ["O", 0.9709, 0.5043, 0.7035]]}, "structure_after_r2scan": {"lattice_angstrom": [[9.567, 5.524, 0.0], [-9.567, 5.524, 0.0], [0.0, 0.0, 49.509]], "sites_fractional": [["Ga", 0.0011, 0.5022, 0.5655], ["Ga", 0.1669, 0.8298, 0.5662], ["Ga", 0.001, 0.9975, 0.5678], ["Ga", 0.1632, 0.3274, 0.5658], ["Ga", 0.3323, 0.6612, 0.5681], ["Ga", 0.3306, 0.162, 0.5652], ["Ga", 0.4955, 0.4971, 0.5683], ["Ga", 0.6698, 0.8342, 0.5665], ["Ga", 0.507, 0.0013, 0.5663], ["Ga", 0.6651, 0.3346, 0.567], ["Ga", 0.8335, 0.6655, 0.5662], ["Ga", 0.8369, 0.1687, 0.5639], ["N", 0.1707, 0.6665, 0.5536], ["N", 0.3373, 0.9962, 0.554], ["N", 0.1632, 0.1617, 0.5532], ["N", 0.3296, 0.4949, 0.5538], ["N", 0.5005, 0.83, 0.5548], ["N", 0.4966, 0.3317, 0.5543], ["N", 0.6641, 0.6633, 0.5544], ["N", 0.837, 0.0, 0.5533], ["N", 0.6693, 0.1708, 0.5532], ["N", 0.832, 0.4996, 0.5536], ["N", 0.0013, 0.8329, 0.5535], ["N", 0.0027, 0.337, 0.5531], ["Ga", 0.168, 0.667, 0.5143], ["Ga", 0.3339, 0.9991, 0.5143], ["Ga", 0.1654, 0.1656, 0.514], ["Ga", 0.333, 0.4995, 0.5145], ["Ga", 0.4998, 0.8324, 0.5147], ["Ga", 0.4996, 0.3338, 0.5146], ["Ga", 0.6659, 0.6658, 0.5147], ["Ga", 0.8344, 0.9995, 0.514], ["Ga", 0.6667, 0.1677, 0.5139], ["Ga", 0.8329, 0.5, 0.5142], ["Ga", 0.0002, 0.8337, 0.5143], ["Ga", 0.001, 0.3345, 0.5138], ["N", 0.0, 0.5, 0.5013], ["N", 0.1667, 0.8333, 0.5013], ["N", 0.0, 0.0, 0.5013], ["N", 0.1667, 0.3333, 0.5013], ["N", 0.3333, 0.6667, 0.5013], ["N", 0.3333, 0.1667, 0.5013], ["N", 0.5, 0.5, 0.5013], ["N", 0.6667, 0.8333, 0.5013], ["N", 0.5, 0.0, 0.5013], ["N", 0.6667, 0.3333, 0.5013], ["N", 0.8333, 0.6667, 0.5013], ["N", 0.8333, 0.1667, 0.5013], ["Ga", 0.0, 0.5, 0.4618], ["Ga", 0.1667, 0.8333, 0.4618], ["Ga", 0.0, 0.0, 0.4618], ["Ga", 0.1667, 0.3333, 0.4618], ["Ga", 0.3333, 0.6667, 0.4618], ["Ga", 0.3333, 0.1667, 0.4618], ["Ga", 0.5, 0.5, 0.4618], ["Ga", 0.6667, 0.8333, 0.4618], ["Ga", 0.5, 0.0, 0.4618], ["Ga", 0.6667, 0.3333, 0.4618], ["Ga", 0.8333, 0.6667, 0.4618], ["Ga", 0.8333, 0.1667, 0.4618], ["N", 0.1667, 0.6667, 0.4489], ["N", 0.3333, 1.0, 0.4489], ["N", 0.1667, 0.1667, 0.4489], ["N", 0.3333, 0.5, 0.4489], ["N", 0.5, 0.8333, 0.4489], ["N", 0.5, 0.3333, 0.4489], ["N", 0.6667, 0.6667, 0.4489], ["N", 0.8333, 1.0, 0.4489], ["N", 0.6667, 0.1667, 0.4489], ["N", 0.8333, 0.5, 0.4489], ["N", 0.0, 0.8333, 0.4489], ["N", 1.0, 0.3333, 0.4489], ["Ga", 0.1667, 0.6667, 0.4093], ["Ga", 0.3333, 1.0, 0.4093], ["Ga", 0.1667, 0.1667, 0.4093], ["Ga", 0.3333, 0.5, 0.4093], ["Ga", 0.5, 0.8333, 0.4093], ["Ga", 0.5, 0.3333, 0.4093], ["Ga", 0.6667, 0.6667, 0.4093], ["Ga", 0.8333, 1.0, 0.4093], ["Ga", 0.6667, 0.1667, 0.4093], ["Ga", 0.8333, 0.5, 0.4093], ["Ga", 0.0, 0.8333, 0.4093], ["Ga", 1.0, 0.3333, 0.4093], ["N", 0.0, 0.5, 0.3964], ["N", 0.1667, 0.8333, 0.3964], ["N", 0.0, 0.0, 0.3964], ["N", 0.1667, 0.3333, 0.3964], ["N", 0.3333, 0.6667, 0.3964], ["N", 0.3333, 0.1667, 0.3964], ["N", 0.5, 0.5, 0.3964], ["N", 0.6667, 0.8333, 0.3964], ["N", 0.5, 0.0, 0.3964], ["N", 0.6667, 0.3333, 0.3964], ["N", 0.8333, 0.6667, 0.3964], ["N", 0.8333, 0.1667, 0.3964], ["Ga", 0.0, 0.5, 0.3569], ["Ga", 0.1667, 0.8333, 0.3569], ["Ga", 0.0, 0.0, 0.3569], ["Ga", 0.1667, 0.3333, 0.3569], ["Ga", 0.3333, 0.6667, 0.3569], ["Ga", 0.3333, 0.1667, 0.3569], ["Ga", 0.5, 0.5, 0.3569], ["Ga", 0.6667, 0.8333, 0.3569], ["Ga", 0.5, 0.0, 0.3569], ["Ga", 0.6667, 0.3333, 0.3569], ["Ga", 0.8333, 0.6667, 0.3569], ["Ga", 0.8333, 0.1667, 0.3569], ["N", 0.1667, 0.6667, 0.344], ["N", 0.3333, 1.0, 0.344], ["N", 0.1667, 0.1667, 0.344], ["N", 0.3333, 0.5, 0.344], ["N", 0.5, 0.8333, 0.344], ["N", 0.5, 0.3333, 0.344], ["N", 0.6667, 0.6667, 0.344], ["N", 0.8333, 1.0, 0.344], ["N", 0.6667, 0.1667, 0.344], ["N", 0.8333, 0.5, 0.344], ["N", 0.0, 0.8333, 0.344], ["N", 1.0, 0.3333, 0.344], ["H", 0.3333, 1.0, 0.3234], ["H", 0.1667, 0.1667, 0.3234], ["H", 0.3333, 0.5, 0.3234], ["H", 0.5, 0.8333, 0.3234], ["H", 0.6667, 0.6667, 0.3234], ["H", 0.6667, 0.1667, 0.3234], ["H", 0.8333, 0.5, 0.3234], ["H", 0.0, 0.8333, 0.3234], ["H", 1.0, 0.3333, 0.3234], ["Ga", 0.9998, 0.4992, 0.9987], ["Ga", 0.1653, 0.8367, 0.0023], ["Ga", 0.9997, 0.0046, 0.0008], ["Ga", 0.1662, 0.3348, 0.0008], ["Ga", 0.3334, 0.6697, 0.9984], ["Ga", 0.3343, 0.1703, 0.0009], ["Ga", 0.4976, 0.5007, 0.0014], ["Ga", 0.666, 0.8318, 0.9992], ["Ga", 0.4979, 0.9998, 0.0006], ["Ga", 0.6668, 0.3396, 0.9981], ["Ga", 0.8408, 0.6726, 0.9991], ["Ga", 0.8351, 0.1711, 0.9998], ["N", 0.1653, 0.6685, 0.012], ["N", 0.3321, 0.0018, 0.0143], ["N", 0.168, 0.1696, 0.0133], ["N", 0.3324, 0.5036, 0.0129], ["N", 0.5005, 0.8339, 0.0126], ["N", 0.5012, 0.3354, 0.0133], ["N", 0.6697, 0.666, 0.0123], ["N", 0.8304, 0.001, 0.0125], ["N", 0.6655, 0.1712, 0.0115], ["N", 0.8348, 0.5025, 0.0118], ["N", 0.0011, 0.8381, 0.0144], ["N", 0.0015, 0.3366, 0.014], ["Ga", 0.1663, 0.6662, 0.0518], ["Ga", 0.3332, 0.0003, 0.053], ["Ga", 0.1669, 0.167, 0.0525], ["Ga", 0.3328, 0.5006, 0.0522], ["Ga", 0.5, 0.833, 0.0519], ["Ga", 0.5007, 0.3335, 0.0524], ["Ga", 0.6678, 0.6668, 0.0519], ["Ga", 0.8326, 0.0001, 0.052], ["Ga", 0.6667, 0.1678, 0.0516], ["Ga", 0.8337, 0.5003, 0.0515], ["Ga", 0.9998, 0.8338, 0.053], ["Ga", 0.0003, 0.334, 0.0525], ["N", 0.0, 0.5, 0.0654], ["N", 0.1667, 0.8333, 0.0654], ["N", 0.0, 0.0, 0.0654], ["N", 0.1667, 0.3333, 0.0654], ["N", 0.3333, 0.6667, 0.0654], ["N", 0.3333, 0.1667, 0.0654], ["N", 0.5, 0.5, 0.0654], ["N", 0.6667, 0.8333, 0.0654], ["N", 0.5, 0.0, 0.0654], ["N", 0.6667, 0.3333, 0.0654], ["N", 0.8333, 0.6667, 0.0654], ["N", 0.8333, 0.1667, 0.0654], ["Ga", 0.0, 0.5, 0.1049], ["Ga", 0.1667, 0.8333, 0.1049], ["Ga", 0.0, 0.0, 0.1049], ["Ga", 0.1667, 0.3333, 0.1049], ["Ga", 0.3333, 0.6667, 0.1049], ["Ga", 0.3333, 0.1667, 0.1049], ["Ga", 0.5, 0.5, 0.1049], ["Ga", 0.6667, 0.8333, 0.1049], ["Ga", 0.5, 0.0, 0.1049], ["Ga", 0.6667, 0.3333, 0.1049], ["Ga", 0.8333, 0.6667, 0.1049], ["Ga", 0.8333, 0.1667, 0.1049], ["N", 0.1667, 0.6667, 0.1178], ["N", 0.3333, 1.0, 0.1178], ["N", 0.1667, 0.1667, 0.1178], ["N", 0.3333, 0.5, 0.1178], ["N", 0.5, 0.8333, 0.1178], ["N", 0.5, 0.3333, 0.1178], ["N", 0.6667, 0.6667, 0.1178], ["N", 0.8333, 1.0, 0.1178], ["N", 0.6667, 0.1667, 0.1178], ["N", 0.8333, 0.5, 0.1178], ["N", 0.0, 0.8333, 0.1178], ["N", 1.0, 0.3333, 0.1178], ["Ga", 0.1667, 0.6667, 0.1574], ["Ga", 0.3333, 1.0, 0.1574], ["Ga", 0.1667, 0.1667, 0.1574], ["Ga", 0.3333, 0.5, 0.1574], ["Ga", 0.5, 0.8333, 0.1574], ["Ga", 0.5, 0.3333, 0.1574], ["Ga", 0.6667, 0.6667, 0.1574], ["Ga", 0.8333, 1.0, 0.1574], ["Ga", 0.6667, 0.1667, 0.1574], ["Ga", 0.8333, 0.5, 0.1574], ["Ga", 0.0, 0.8333, 0.1574], ["Ga", 1.0, 0.3333, 0.1574], ["N", 0.0, 0.5, 0.1703], ["N", 0.1667, 0.8333, 0.1703], ["N", 0.0, 0.0, 0.1703], ["N", 0.1667, 0.3333, 0.1703], ["N", 0.3333, 0.6667, 0.1703], ["N", 0.3333, 0.1667, 0.1703], ["N", 0.5, 0.5, 0.1703], ["N", 0.6667, 0.8333, 0.1703], ["N", 0.5, 0.0, 0.1703], ["N", 0.6667, 0.3333, 0.1703], ["N", 0.8333, 0.6667, 0.1703], ["N", 0.8333, 0.1667, 0.1703], ["Ga", 0.0, 0.5, 0.2098], ["Ga", 0.1667, 0.8333, 0.2098], ["Ga", 0.0, 0.0, 0.2098], ["Ga", 0.1667, 0.3333, 0.2098], ["Ga", 0.3333, 0.6667, 0.2098], ["Ga", 0.3333, 0.1667, 0.2098], ["Ga", 0.5, 0.5, 0.2098], ["Ga", 0.6667, 0.8333, 0.2098], ["Ga", 0.5, 0.0, 0.2098], ["Ga", 0.6667, 0.3333, 0.2098], ["Ga", 0.8333, 0.6667, 0.2098], ["Ga", 0.8333, 0.1667, 0.2098], ["N", 0.1667, 0.6667, 0.2228], ["N", 0.3333, 1.0, 0.2228], ["N", 0.1667, 0.1667, 0.2228], ["N", 0.3333, 0.5, 0.2228], ["N", 0.5, 0.8333, 0.2228], ["N", 0.5, 0.3333, 0.2228], ["N", 0.6667, 0.6667, 0.2228], ["N", 0.8333, 1.0, 0.2228], ["N", 0.6667, 0.1667, 0.2228], ["N", 0.8333, 0.5, 0.2228], ["N", 0.0, 0.8333, 0.2228], ["N", 1.0, 0.3333, 0.2228], ["H", 0.3333, 1.0, 0.2434], ["H", 0.1667, 0.1667, 0.2434], ["H", 0.3333, 0.5, 0.2434], ["H", 0.5, 0.8333, 0.2434], ["H", 0.6667, 0.6667, 0.2434], ["H", 0.6667, 0.1667, 0.2434], ["H", 0.8333, 0.5, 0.2434], ["H", 0.0, 0.8333, 0.2434], ["H", 1.0, 0.3333, 0.2434], ["Nb", 0.5701, 0.4447, 0.9391], ["Nb", 0.3235, 0.1904, 0.7829], ["O", 0.5291, 0.7747, 0.7005], ["O", 0.8396, 0.6888, 0.6038], ["O", 0.1978, 0.0947, 0.8889], ["O", 0.3262, 0.6364, 0.605], ["O", 0.1607, 0.1247, 0.6483], ["O", 0.5695, 0.6601, 0.783], ["O", 0.7166, 0.8958, 0.9155], ["O", 0.5935, 0.1552, 0.7352], ["Si", 0.3336, 0.0123, 0.954], ["Si", 0.6329, 0.7498, 0.9328], ["O", 0.6996, 0.4599, 0.8154], ["Si", 0.3062, 0.8761, 0.9004], ["O", 0.7926, 0.1307, 0.7147], ["O", 0.0773, 0.5559, 0.6565], ["Si", 0.8201, 0.0429, 0.9004], ["O", 0.4712, 0.6445, 0.9234], ["O", 0.8202, 0.5122, 0.6432], ["O", 0.9123, 0.1948, 0.9139], ["O", 0.4663, 0.4973, 0.6048], ["Nb", 0.6511, 0.538, 0.7848], ["O", 0.1687, 0.7592, 0.8398], ["O", 0.929, 0.0115, 0.8841], ["O", 0.641, 0.1329, 0.7875], ["O", 0.9855, 0.9581, 0.6071], ["O", 0.8399, 0.3328, 0.7537], ["Si", 0.9736, 0.7661, 0.7649], ["O", 0.564, 0.3538, 0.6551], ["O", 0.0126, 0.8776, 0.9189], ["O", 0.9976, 0.4729, 0.9619], ["Nb", 0.4647, 0.7496, 0.7761], ["O", 0.1234, 0.2698, 0.6022], ["O", 0.9979, 0.5285, 0.602], ["O", 0.6839, 0.4745, 0.7542], ["O", 0.6036, 0.2214, 0.8786], ["O", 0.3581, 0.9931, 0.6398], ["Nb", 0.3978, 0.1768, 0.8821], ["O", 0.4436, 0.2767, 0.7029], ["O", 0.0182, 0.858, 0.8652], ["O", 0.7237, 0.0577, 0.8765], ["Si", 0.6836, 0.3635, 0.6344], ["O", 0.2619, 0.4307, 0.6422], ["O", 0.2765, 0.105, 0.6001], ["O", 0.4654, 0.467, 0.9644], ["O", 0.1439, 0.751, 0.8933], ["Si", 0.0128, 0.0677, 0.7532], ["O", 0.3484, 0.1572, 0.9639], ["O", 0.8404, 0.6958, 0.7852], ["Nb", 0.8481, 0.4562, 0.8331], ["O", 0.8833, 0.0881, 0.7636], ["O", 0.3319, 0.8035, 0.6734], ["O", 0.4516, 0.9824, 0.9648], ["Si", 0.5728, 0.4002, 0.6863], ["O", 0.5966, 0.5611, 0.6871], ["O", 0.1828, 0.4978, 0.9217], ["O", 0.6015, 0.9183, 0.7588], ["O", 0.6869, 0.6341, 0.9274], ["Si", 0.5059, 0.0434, 0.8073], ["Nb", 0.1816, 0.7064, 0.8055], ["Nb", 0.8395, 0.4623, 0.7301], ["O", 0.4715, 0.3232, 0.9097], ["O", 0.9014, 0.7099, 0.9636], ["Nb", 0.7143, 0.0827, 0.6258], ["O", 0.9996, 0.9882, 0.9642], ["O", 0.7812, 0.786, 0.6471], ["O", 0.7953, 0.9075, 0.6913], ["Nb", 0.1015, 0.2465, 0.6384], ["O", 0.4128, 0.8781, 0.7976], ["O", 0.3914, 0.0953, 0.804], ["Si", 0.0416, 0.9663, 0.891], ["O", 0.0352, 0.1142, 0.7212], ["O", 0.0021, 0.5355, 0.8093], ["O", 0.228, 0.5609, 0.6989], ["O", 0.7119, 0.4187, 0.7017], ["O", 0.3415, 0.1336, 0.75], ["O", 0.1449, 0.8138, 0.6036], ["Si", 0.0103, 0.8607, 0.9517], ["Nb", 0.9033, 0.0965, 0.693], ["O", 0.8618, 0.2, 0.964], ["Si", 0.8306, 0.8225, 0.6157], ["Nb", 0.4357, 0.1045, 0.7174], ["Si", 0.0804, 0.4708, 0.683], ["O", 0.7143, 0.2363, 0.6423], ["O", 0.3992, 0.2489, 0.8508], ["Nb", 0.0023, 0.6343, 0.6312], ["O", 0.3163, 0.6677, 0.9624], ["O", 0.1171, 0.7932, 0.7803], ["Nb", 0.3547, 0.7464, 0.7083], ["O", 0.2892, 0.6255, 0.7982], ["O", 0.6484, 0.796, 0.9635], ["O", 0.4926, 0.0729, 0.6836], ["O", 0.1383, 0.155, 0.7751], ["O", 0.4934, 0.6593, 0.6467], ["O", 0.3641, 0.9751, 0.8741], ["O", 0.3591, 0.6792, 0.7463], ["Si", 0.6664, 0.1455, 0.8617], ["O", 0.45, 0.3757, 0.7853], ["O", 0.663, 0.383, 0.961], ["O", 0.568, 0.0238, 0.6021], ["Si", 0.3839, 0.5537, 0.6229], ["Si", 0.4451, 0.9523, 0.6606], ["O", 0.1459, 0.3167, 0.9638], ["Nb", 0.6326, 0.7329, 0.6722], ["Si", 0.3238, 0.6392, 0.931], ["O", 0.9866, 0.9089, 0.7536], ["Si", 0.0661, 0.7449, 0.8663], ["O", 0.8032, 0.2822, 0.8442], ["O", 0.9483, 0.6537, 0.741], ["O", 0.0532, 0.8117, 0.6483], ["O", 0.8932, 0.1084, 0.6511], ["O", 0.0503, 0.3129, 0.677], ["O", 0.5833, 0.942, 0.6532], ["Nb", 0.1887, 0.9771, 0.6271], ["O", 0.362, 0.783, 0.9135], ["O", 0.9285, 0.5873, 0.8601], ["O", 0.6468, 0.3505, 0.6033], ["O", 0.5698, 0.0526, 0.8362], ["Nb", 0.0194, 0.3367, 0.9434], ["O", 0.7139, 0.8572, 0.6033], ["O", 0.3367, 0.9022, 0.7227], ["O", 0.8535, 0.1736, 0.6008], ["Nb", 0.7318, 0.119, 0.7555], ["O", 0.1697, 0.8817, 0.9628], ["O", 0.3261, 0.9996, 0.9214], ["O", 0.9692, 0.4631, 0.7055]]}, "definitions": "The barrier for holes is the channel's valence edge less the insulator's, and that for electrons is the insulator's conduction edge less the channel's. By our own rule, the glass's valence edge passes over one filled level for every 20 anions, which in oxides usually puts it 0.2 to 0.7 eV under the highest, and with nitrogen can put it further. Its conduction edge passes over up to as many empty levels that are spread over fewer than ten atoms.", "run_times": ["r²SCAN and HSE06 on the channel's crystal (4 atoms): 11 s on 16 vCPUs (Intel Xeon).", "melt, quench and vibrations of the glass with PET-MAD, 6 runs (104 atoms): 958 to 1,610 s each on 4 vCPUs (AMD EPYC, Intel Xeon).", "r²SCAN relaxation of the glass in the DFT code, 6 runs (104 atoms): 196 to 941 s each on 16 vCPUs (AMD EPYC, Intel Xeon).", "levels of the glass in the DFT code, once with HSE06 and twice with dielectric-dependent PBE0, 6 runs (104 atoms): 243 to 630 s each on 16 vCPUs (AMD EPYC, Intel Xeon).", "melt and quench of the insulator on the channel with PET-MAD, 10 runs (294 atoms): 771 to 1,895 s each on 16 vCPUs (AMD EPYC, Intel Xeon).", "r²SCAN relaxation of the stack in the DFT code, 10 runs (384 atoms): 396 to 852 s each on 16 vCPUs (AMD EPYC, Intel Xeon)."]}